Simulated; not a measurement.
{"formula": "Lu3Pt", "space_group": "Pnma", "property": "electric field gradients and quadrupole couplings", "method": {"name": "r²SCAN", "program": "dft", "known_error": "These runs use the DFT code's usual PAW data, as the ground state did."}, "notes": ["The gradients are for atoms at rest. Vzz is the tensor's principal value of largest size. A coupling is the size of eQVzz/h, for the isotope's tabulated quadrupole moment Q (Stone, IAEA, INDC(NDS)-0833, 2021). A site's number counts its element's sites in the structure's order.", "Spin–orbit coupling is left out, which can move the gradients at and beside Lu and Pt. In our tests it moved some heavy elements' by next to nothing, and Bi's in Bi₂Se₃ by over half.", "We haven't compared a gradient at Pt with measurement, so the known error doesn't cover it.", "The gradients are those of the magnetic state, whose order, uneven filling of the orbitals or slight distortion can give a site a gradient or an asymmetry that the structure's symmetry forbids. Where it makes a site's atoms differ, the largest is given. An NQR line leaves out the hyperfine field of that order, which would split it."], "caution": "Some of these results are doubtful; see the notes after them.", "values": {"sites": {"Lu1": {"Vzz_1e21_V_per_m2": -17.2, "asymmetry": 0.15, "isotope": "175Lu", "quadrupole_coupling_size_MHz": 1454, "highest_NQR_line_MHz": 311}, "Lu2": {"Vzz_1e21_V_per_m2": 13.6, "asymmetry": 0.95, "isotope": "175Lu", "quadrupole_coupling_size_MHz": 1149, "highest_NQR_line_MHz": 222}, "Pt": {"Vzz_1e21_V_per_m2": 24.4, "asymmetry": 0.46, "Vzz_axis": "along a"}}}, "structure": {"cell": {"a": 6.89, "b": 9.281, "c": 6.321}, "sites": [["Lu", "4c", 0.025, 0.25, 0.1234], ["Lu", "8d", 0.1805, 0.0597, 0.6839], ["Pt", "4c", 0.3926, 0.25, 0.9571]], "relaxed_in": "r²SCAN", "starting_structure": "a calculated one from the Materials Project"}, "ground_state": {"method": "r²SCAN", "program": "dft", "energy_above_hull_meV_per_atom": 17, "magnetic_order": "ferromagnetic", "kind_of_order_is_decided_in_this_method": false}, "notes_on_the_results": {"notes": ["By Löwdin's projections in the DFT code, Pt's d orbitals hold 8.92 electrons, and dxy + dx²−y² − (dxz + dyz)/2 − dz² is +0.01, with z along the axis of Vzz. These counts move charge from anions to cations, so they compare only between sites with like neighbours, and to about 0.03 electron. A positive imbalance makes Vzz more positive, but uneven p orbitals, which aren't counted, often outweigh it.", "The gradient at Pt is what is left of large parts that cancel.", "At Lu1 and Lu2, a coarser mesh of k-points may change the gradient by up to a quarter, or by 0.04 × 10²¹ V/m² where it is small.", "Where the asymmetry is near 1, Vzz's sign and axis say little.", "The remaining notes are on the crystal's structure and ground state.", "The magnetic order is undecided, since the lowest states are too close to rank with confidence. DFT often gives a metal weak moments that the real one lacks, so this one's may not be real."]}, "run_times": {"this_property": ["r²SCAN single point with electric field gradients (16 atoms, 480 k-points, spin-polarised): 9.1 min on 16 vCPUs (Intel Xeon).", "r²SCAN single point with electric field gradients on a coarser k-mesh as a check (16 atoms, 240 k-points, spin-polarised): 4.2 min on 16 vCPUs (Intel Xeon).", "r²SCAN single point (16 atoms, 240 k-points, spin-polarised): 3.6 min on 16 vCPUs (AMD EPYC).", "Together these used 4.5 vCPU-hours."]}}